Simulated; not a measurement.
{"formula": "CrPd4Cu3", "space_group": "P4/mmm", "property": "Bader charges", "method": {"name": "r²SCAN, with Bader's analysis of the density", "program": "our DFT code", "known_error": "In our tests on over 100 crystals, our DFT code's and VASP's mean charges of an element differed by 0.01 e in the median, and by about 0.3 e at most, in perchlorates, where our DFT code's match a calculation with all the electrons."}, "notes": ["Sites are numbered by element in the order of the structure's list, and are given only where an element's atoms differ by 0.05 e or more.", "A Bader charge is not an oxidation state: in a salt it's usually smaller, and in an alloy it also counts how the atoms share the space.", "Our own script averages the atoms' charges, and gives any maximum of the density on a bond between two like atoms of a non-metal or metalloid to those atoms.", "Electrons between the atoms, as in an electride, count as an atom's unless the density has a maximum there.", "The remaining notes are on the crystal's structure and ground state.", "r²SCAN can give a metal moments that are too large, or that the real one lacks, and can choose the wrong order."], "caution": "The crystal's structure or ground state is in some doubt; see the notes after the results.", "structure": {"cell": {"a": 4.177, "c": 6.223}, "sites": [["Cr", "1a", 0, 0, 0], ["Pd", "4i", 0, 0.5, 0.2543], ["Cu", "1b", 0, 0, 0.5], ["Cu", "1c", 0.5, 0.5, 0], ["Cu", "1d", 0.5, 0.5, 0.5]], "relaxed_in": "r²SCAN", "starting_structure": "a calculated one from the Alexandria database"}, "values": {"mean_charges_e": {"Cr": 1.0, "Pd": -0.4, "Cu": 0.2}, "charges_of_unlike_sites_e": {"Cu1": 0.2, "Cu2": 0.17, "Cu3": 0.24}, "mean_basin_volumes_Å3": {"Cr": 10.4, "Pd": 16.2, "Cu": 11.1}}, "ground_state": {"method": "r²SCAN", "program": "our DFT code", "energy_above_hull_meV_per_atom": 0, "magnetic_order": "antiferromagnetic"}, "notes_on_the_results": {"notes": ["The remaining notes are on the crystal's structure and ground state.", "The crystal's relaxation moved far from the starting structure.", "The crystal's relaxation began in space group Pmma with 16 atoms in the primitive cell, and ended within 0.03 Å of the higher symmetry of space group P4/mmm."]}, "run_times": {"this_property": ["Our DFT code, r²SCAN single point with Bader charges (32 atoms, 192 k-points, spin-polarised): 68 s on 16 vCPUs (AMD EPYC)."]}}